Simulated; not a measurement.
{"formula": "BaPtGa", "space_group": "P2_13", "property": "orbital make-up of the electronic states", "method": {"name": "r²SCAN, with Löwdin's projections of the states", "program": "our DFT code", "known_error": "In our tests on 61 crystals, our DFT code and VASP agreed within 0.05 eV on a centre and 1 point on a share nine times in ten, but another choice of orbitals often changes a share by 10 to 60% of itself, and typically moves a centre by 0.1 eV, or by 0.3 for an early metal's d and 0.7 for a metal's p."}, "notes": ["Our DFT code projects the states on free atoms' orbitals, made orthogonal by Löwdin's method, and our own script averages over energy, so counts and shares are approximate.", "A shell's centre is the mean energy of the middle 80% of its filled states, over all its element's atoms, and its marks are the means around their 10% and 90% points. Its count includes its share of the bonds, so a formally empty shell has one too.", "Energies are from the Fermi level, and states are counted down to −12 eV, or −17 for Ba 5p, Ga 4s and Ga 4p. A shell may have gaps between its marks, so its centre is a mean and needn't be a level. Weight in a distant band can pull a mark far out, and the centre too.", "Densities of states are of both spins, and are converged to about 5%, except beside narrow peaks and in dips. Those at the Fermi level are averaged over about 0.1 eV, so beside a steep edge they take in its tail.", "The rest of the states lies in shells that aren't named, such as most elements' outer s, or in no orbital, as between the atoms. Most metals' empty p shells aren't projected on, so their neighbours' counts and shares take in part of that weight.", "The empty d shell of Ba is projected on for the shares, and not for the counts.", "The d shell of Ba is wide enough to take in part of the neighbours' states, so its weight at the Fermi level can be too high.", "These states are calculated without spin–orbit coupling, which would split Ba 5p and Pt 5d."], "values": {"filled_shells": {"Ba 5p": {"electrons_per_atom": 6.0, "centre_eV": -13.87, "lower_mark_eV": -14.1, "upper_mark_eV": -13.5}, "Pt 5d": {"electrons_per_atom": 9.2, "centre_eV": -3.2, "lower_mark_eV": -4.2, "upper_mark_eV": -2.4}, "Ga 4s": {"electrons_per_atom": 1.5, "centre_eV": -6.23, "lower_mark_eV": -7.7, "upper_mark_eV": -1.5}, "Ga 4p": {"electrons_per_atom": 2.4, "centre_eV": -2.46, "lower_mark_eV": -5.7, "upper_mark_eV": -0.3}}, "states_at_the_fermi_level_per_eV_per_atom": 0.62, "mean_states_per_eV_per_atom_in_ranges_from_the_fermi_level": {"−1.5 to 0 eV": 0.43, "−0.3 to 0 eV": 0.55, "0 to 0.3 eV": 0.75, "0 to 1.5 eV": 0.47}, "shares_at_the_fermi_level_percent": {"Ga 4p": 42, "Ba 5d": 32, "Pt 5d": 13, "Ga 4s": 3, "the rest": 11}, "states_at_the_fermi_level_per_eV_per_atom_of_its_element": {"Ba 5d": 0.59, "Pt 5d": 0.24, "Ga 4s": 0.049, "Ga 4p": 0.78}}, "structure": {"cell": {"a": 6.873}, "sites": [["Ba", "4a", 0.0954, 0.0954, 0.0954], ["Pt", "4a", 0.8338, 0.8338, 0.8338], ["Ga", "4a", 0.4006, 0.4006, 0.4006]], "relaxed_in": "r²SCAN", "starting_structure": "a calculated one, made by putting other elements into a structure from the Materials Project or the Crystallography Open Database and relaxing it with the learned potential PET-OMat"}, "ground_state": {"method": "r²SCAN", "program": "our DFT code", "energy_above_hull_meV_per_atom": 0, "magnetic_order": "none"}, "notes_on_the_results": {"notes": ["Within 1.5 eV of the Fermi level the density of states, per eV and atom and averaged over about 0.1 eV, is highest (0.79) at +1.20 eV. It stays above half of that from +1.02 to +1.38 eV. Within 1.5 eV of the Fermi level it is lowest (0.098) at the lower end of that range."]}, "run_times": {"this_property": ["Our DFT code, r²SCAN single point with density of states, 2 runs (12 atoms, 5×5×5 k-mesh, 10×10×10 k-mesh for the density of states): 33 to 38 s each on 16 vCPUs (AMD EPYC).", "Of these, the runs added for the analysis of the shells (methods run: r²SCAN) used 8.8 vCPU-minutes.", "Of these, the runs added for the analysis of the Fermi level (methods run: r²SCAN) used 10 vCPU-minutes.", "A calculation may also rest on runs that weren't added for it."]}}